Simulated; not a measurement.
{"fragment": "CH2CHCHCH2", "formula": "C4H6", "face": "Ru(10-15)", "about": "Part of a network of reactions for the thermal atomic layer deposition of Ru on itself. The slab was cut from the crystal at rev-vdW-DF2's lattice (a = 2.711, c = 4.276 Å), and is 7.2 Å thick, with its lowest 50% of atoms held. It has narrow (0001) terraces, between steps of both close-packed sorts. In rev-vdW-DF2's tests of this slab with Cl, CO and an adatom, a finer k-mesh than the energies' moved an energy of adsorption by up to 0.01 eV (0.6%), a wider cell (where the site was the same) by 0.01 eV (0.6%), and more held layers by 0.13 eV (7.0%), where the percentages are of those energies' mean size.", "method": "Plane-wave PAW DFT. rev-vdW-DF2 made the structures and vibrations, from starts that learned potentials proposed, and r²SCAN+rVV10, optB88-vdW and RPBE are single points on those structures. optB88-vdW is close kin to rev-vdW-DF2, so their agreement shows little, and RPBE has no dispersion, so it binds large fragments too weakly. A star marks what is adsorbed. Each fragment is alone in its cell on a clean face, where a film that grows is crowded and rough. Energies are electronic, with no zero-point energy unless they say so. The slab is Ru80, with its lowest 40 atoms held, in a cell of 1.35 nm² by 22.5 Å, with a dipole correction. Its k-mesh is 2×2 shifted for structures and 3×3 for energies, which are extrapolated from a Gaussian smearing of 0.2 eV. Each energy had a search for lower electronic states. rev-vdW-DF2's also tested for a magnet, and the other methods have spin only where it found one. Free molecules and solids were relaxed in rev-vdW-DF2 too, in cells and meshes of their own, and each method has one cutoff for them and the slab. Atoms count as bonded within 1.22 times the sum of their covalent radii plus 0.1 Å, and hollows of different stacking aren't told apart. Wavenumbers are with the slab held still, so by the reduced mass the stretch of a bond to one of its atoms is too low, by up to about half where that atom is much the lighter.", "search": "The learned potential PET-MAD relaxed 112 starts, which were made by docking it at random sites. It then tried 64 changes to the lowest. Another learned potential relaxed 144 more starts. DFT relaxed 5 of the proposed structures.", "known_errors": ["Against 9 binding energies of H, O and small molecules on Ru, Rh and Ir, derived from measurements, the mean absolute error was 0.33 eV (29% of the mean size) in rev-vdW-DF2, 0.49 (43%) in r²SCAN+rVV10, 0.33 (29%) in optB88-vdW and 0.29 (25%) in RPBE. In rev-vdW-DF2, all of them were too strong. RPBE's error is mostly that of NH₃ and two alkanes, which it binds too weakly or not at all. In rev-vdW-DF2, 7 differences between them of over 0.2 eV (0.61 on average) were 25% off, and 100% had the right sign. So rev-vdW-DF2 missed our pass mark (0.2 eV and 25%, with differences under 50% off and 85% right in sign). Trends between faces are barely tested. No measured case had a halogen, a precursor or a large ligand, or was on Mo or a compound.", "A random 75 early fragments were searched again, about three times as hard and from another seed. In rev-vdW-DF2 that found a state over 0.1 eV lower (3% of a mean formation energy) in 6 of them, by at most 0.8 eV. The larger ones among them had had about 50 to 65 starts on PET-MAD, where later ones have 112."], "adsorption_energy_eV": {"reaction": "CH2CHCHCH2(g) → CH2CHCHCH2*", "rev-vdW-DF2": -3.16, "r²SCAN+rVV10": -3.57, "optB88-vdW": -3.05, "RPBE": -2.03, "range": "1.54 eV, 52% of their mean size (0.52 eV without RPBE)", "signs": "agree"}, "formation_energy_eV": {"reaction": "4 CH4(g) → CH2CHCHCH2* + 5 H2(g)", "rev-vdW-DF2": 1.61, "r²SCAN+rVV10": 1.77, "optB88-vdW": 1.65, "RPBE": 3.04, "range": "1.43 eV, 71% of their mean size (0.16 eV without RPBE)", "signs": "agree"}, "desorption": {"about": "Whole, by detailed balance with an ideal gas, assuming that every collision sticks with no barrier, on 15 sites a nm². It may react sooner. The adsorbate's atoms vibrate harmonically on a rigid slab, with imaginary modes and those under 50 cm⁻¹ raised to that, which understates the entropy of what is loosely bound.", "°C": [200, 300, 400], "rev-vdW-DF2_zero_point_change_on_adsorbing_eV": 0.01, "free_energy_of_adsorption_at_10_Pa_eV": {"rev-vdW-DF2": [-1.84, -1.56, -1.29], "r²SCAN+rVV10": [-2.25, -1.97, -1.7], "optB88-vdW": [-1.73, -1.45, -1.18], "RPBE": [-0.7, -0.43, -0.16]}, "log10_rate_constant_per_s": {"rev-vdW-DF2": [-15.5, -9.7, -5.7], "r²SCAN+rVV10": [-19.9, -13.3, -8.8], "optB88-vdW": [-14.4, -8.8, -4.9], "RPBE": [-3.5, 0.2, 2.8], "range": [16.4, 13.5, 11.6], "range_without_RPBE": [5.5, 4.5, 3.9]}}, "in_rev-vdW-DF2": {"bonded": "C to 1 Ru (×2); C to 2 Ru (×2)", "bonds_to_the_slab_Å": {"C1–Ru(s)": [2.14], "C4–Ru(s)": [2.48, 2.48], "C6–Ru(s)": [2.12], "C8–Ru(s)": [2.26, 2.47]}, "own_bonds_Å": {"C1–C4": 1.44, "C4–C6": 1.44, "C6–C8": 1.45}, "bader_charge_e": -0.36, "bader_charges_e": {"C1": -0.16, "C4": -0.11, "C6": -0.11, "C8": -0.22}, "work_function_eV": {"clean": 4.87, "with_it": 4.5}, "d_band_centre_of_the_bonded_atoms_when_clean_eV": -1.32, "largest_move_of_a_slab_atom_Å": 0.07, "wavenumbers_cm-1": "72 98 114 270 305 332 442 468 497 639 671 811 860 871 882 910 985 1130 1160 1191 1276 1377 1401 1441 2872 2991 3032 3049 3061 3069", "poses_and_their_eV_above_it_on_the_structures_mesh": [["C to 1 Ru (×2); C to 2 Ru (×2)", 0.0], ["C to 2 Ru (×2); C to 1 Ru (×2)", 0.03], ["C to 1 Ru (×4)", 0.19], ["C to 1 Ru (×4)", 0.21], ["C to 1 Ru (×2); C to 2 Ru (×2)", 0.26]], "structure_Å": "C1 0.00 0.00 1.88; H2 0.35 0.86 2.47; H3 -1.09 -0.09 1.82; C4 0.77 -1.21 1.97; H5 1.78 -1.14 2.37; C6 0.21 -2.53 1.81; H7 -0.88 -2.64 1.75; C8 1.04 -3.72 1.83; H9 2.01 -3.67 2.35; H10 0.50 -4.67 1.99; Ru(s) 0.83 0.17 -0.09; Ru(s) 1.11 -2.55 -0.10; Ru(s) 1.40 -5.21 -0.11"}, "run_times": ["a search for a fragment's poses with the learned potential PET-MAD (90 atoms): 437 s on 16 vCPUs (AMD EPYC).", "relaxations with a learned potential, and not DFT (90 atoms): 26 s on one shared H100.", "rev-vdW-DF2 relaxation of a slab, 6 runs (80 to 90 atoms): 45 to 362 s each on 16 vCPUs (AMD EPYC, Intel Xeon).", "rev-vdW-DF2 single point on a slab, with a search for lower electronic states, 3 runs (80 to 90 atoms): 29 to 521 s each on 16 vCPUs (AMD EPYC).", "r²SCAN+rVV10 single point on a slab, with a search for lower electronic states, 2 runs (80 to 90 atoms): 156 to 283 s each on 16 vCPUs (AMD EPYC).", "optB88-vdW single point on a slab, with a search for lower electronic states, 2 runs (80 to 90 atoms): 54 to 70 s each on 16 vCPUs (AMD EPYC).", "RPBE single point on a slab, with a search for lower electronic states, 2 runs (80 to 90 atoms): 37 to 45 s each on 16 vCPUs (AMD EPYC).", "rev-vdW-DF2 force constants of an adsorbate by finite differences in the DFT code, 2 runs (90 atoms): 836 to 1,178 s each on 16 vCPUs (Intel Xeon)."]}